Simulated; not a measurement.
{"formula": "C13H16O2", "space_group": "P2_1", "property": "spin–orbit splittings at the band edges", "method": {"name": "r²SCAN with spin–orbit coupling", "program": "dft", "known_error": "In our tests on 11 semiconductors with no atom heavier than tellurium, r²SCAN's split-off energies were typically 5% under the measured ones (in Carrier and Wei, arXiv:cond-mat/0403409), while its gaps are usually too narrow, and its spin splittings have had only one test against measurement (Sakano et al., arXiv:1205.3005)."}, "notes": ["The bands, and so the gap, were made self-consistent with spin–orbit coupling, with no atom moved.", "Coordinates of k are in the reciprocal axes of the conventional cell.", "The remaining notes are on the crystal's structure and ground state.", "In a crystal of molecules, the gap in r²SCAN+rVV10 was typically 35 to 45% narrower than by G₀W₀ in our tests."], "structure": {"cell": {"a": 6.62, "b": 11.864, "c": 6.825, "beta": 109.35}, "sites": [["C", "2a", 0.0098, 0, 0.2537], ["C", "2a", 0.0217, 0.9708, 0.0499], ["C", "2a", 0.1171, 0.5132, 0.126], ["C", "2a", 0.1594, 0.584, 0.7385], ["C", "2a", 0.2261, 0.6632, 0.9244], ["C", "2a", 0.2869, 0.5957, 0.13], ["C", "2a", 0.3199, 0.3028, 0.5355], ["C", "2a", 0.3473, 0.6793, 0.3117], ["C", "2a", 0.3479, 0.1428, 0.8093], ["C", "2a", 0.3779, 0.1852, 0.0293], ["C", "2a", 0.4079, 0.7448, 0.9269], ["C", "2a", 0.4593, 0.2377, 0.7199], ["C", "2a", 0.4914, 0.0392, 0.8279], ["H", "2a", 0.0871, 0.7155, 0.9181], ["H", "2a", 0.1461, 0.9113, 0.0494], ["H", "2a", 0.0998, 0.63, 0.5918], ["H", "2a", 0.1088, 0.4852, 0.2751], ["H", "2a", 0.1819, 0.1279, 0.7145], ["H", "2a", 0.1819, 0.3394, 0.5659], ["H", "2a", 0.2235, 0.7407, 0.3101], ["H", "2a", 0.2574, 0.2476, 0.0322], ["H", "2a", 0.296, 0.5334, 0.7319], ["H", "2a", 0.2616, 0.2473, 0.4007], ["H", "2a", 0.3609, 0.7995, 0.7902], ["H", "2a", 0.3946, 0.633, 0.4587], ["H", "2a", 0.3762, 0.1167, 0.1356], ["H", "2a", 0.4133, 0.3702, 0.4974], ["H", "2a", 0.4479, 0.9924, 0.6822], ["H", "2a", 0.4866, 0.9814, 0.9504], ["O", "2a", 0.1261, 0.9547, 0.413], ["O", "2a", 0.4538, 0.8151, 0.1078]], "relaxed_in": "r²SCAN+rVV10", "starting_structure": "a measured one from the Crystallography Open Database"}, "values": {"r²SCAN_gap_without_the_coupling_eV": 3.1, "r²SCAN_gap_with_the_coupling_eV": 3.1, "valence_top_at": "near k = (0.25, 0, −0.42)", "conduction_bottom_at": "Γ", "valence_spin_splitting_meV": 1, "conduction_spin_splitting_meV": 0, "conduction_spin_splitting_coefficient_α_eV_Å": "under 0.05"}, "ground_state": {"method": "r²SCAN+rVV10", "program": "dft", "energy_above_hull_meV_per_atom": 154, "magnetic_order": "none"}, "notes_on_the_results": {"notes": ["Without the coupling, neither edge is a threefold level that lies clear of the other bands, so no split-off energy is given.", "Spins at the valence edge: the band's two branches lie within 1 meV of each other. The edge is a valley away from the k-points at which time reversal makes them meet, so it has no linear coefficient.", "Spins at the conduction edge: the band's two branches lie within 1 meV of each other. Near Γ they have no splitting that is linear in k, or one with a coefficient under 0.05 eV Å.", "The remaining notes are on the crystal's structure and ground state.", "Its volume ends 8% smaller than in the measured structure from which it began. The calculation leaves out thermal and zero-point expansion."]}, "run_times": {"this_property": ["r²SCAN single point, 2 runs (62 atoms): 10 s (18 k-points) and 26 s (90 k-points) on 16 vCPUs (Intel Xeon).", "r²SCAN single point with band energies, 3 runs (62 atoms, 18 k-points): from 17 s (bands at 17 k-points) to 52 s (bands at 81 k-points) on 16 vCPUs (Intel Xeon), summing to 1.9 min.", "r²SCAN+SOC single point with band energies (62 atoms, 18 k-points, with a search for the band edges over many further k-points): 2.1 min on 16 vCPUs (Intel Xeon).", "Together these used 73 vCPU-minutes."]}}